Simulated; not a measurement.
{"formula": "HfZr2IrAu2Al3", "space_group": "Amm2", "property": "surface energy and work function", "of": {"face": "(0 1 0)", "termination": "Zr, with Au at 0.46 Å beneath it as cut"}, "method": {"name": "r²SCAN on a slab", "program": "dft", "known_error": "In our r²SCAN tests, work functions were 0.2 eV too low on average and up to 0.7 (37 faces of 16 crystals), and five elements' mean surface energies within 21% of measurement; compounds' are untested."}, "notes": ["The surface stress is rough: in our test on one face of a metal, it went from 0.8 to 1.9 N/m with the mesh and the thickness.", "The slab is bare and stoichiometric. A learned potential (PET-OMat) chose its cut and starting positions, from which r²SCAN relaxed it. A reconstruction may have been missed, and no other thickness was tried.", "The values leave out spin–orbit coupling."], "structure": {"cell": {"a": 4.117, "b": 11.634, "c": 6.768}, "sites": [["Hf", "2a", 0, 0, 0], ["Zr", "4d", 0, 0.2045, 0.3894], ["Ir", "2a", 0, 0, 0.5978], ["Au", "4e", 0.5, 0.1648, 0.093], ["Al", "2b", 0.5, 0, 0.3549], ["Al", "4e", 0.5, 0.1205, 0.7135]], "relaxed_in": "r²SCAN", "starting_structure": "a calculated one from the Open Quantum Materials Database", "slab": {"atoms": 27, "thickness_A": 17.5, "surface_cell": {"a": 4.12, "b": 6.77, "gamma": 90.0}}}, "values": {"surface_energy_J_per_m2": 1.89, "work_function_eV": 3.47, "tensile_surface_stress_averaged_over_directions_N_per_m": 0.6, "outer_atoms_move_out_from_slab_middle_A": {"Zr": -0.21}}, "ground_state": {"method": "r²SCAN", "program": "dft", "energy_above_hull_meV_per_atom": 0, "magnetic_order": "none"}, "notes_on_the_results": {"notes": ["The cut breaks 14.4 Zr–Al (3.13 Å), 14.4 Zr–Au (2.91 Å), 7.2 Au–Al (2.63 Å), 7.2 Hf–Zr (3.52 Å) and 7.2 Zr–Zr (3.55 Å) bonds per nm², for the two new faces together."]}, "run_times": {"this_property": ["The learned potential PET-OMat, first guess at the structure, which DFT may not use (9 atoms): 8 s on 4 vCPUs (Intel Xeon).", "The learned potential PET-OMat, screening and relaxations of candidate slabs, 4 runs (at most 112 atoms): from 21 s (1 face) to 3.4 min (12 faces) on 16 vCPUs, summing to 5.3 min.", "r²SCAN relaxation in a fixed cell, 4 runs (27 atoms, cell with vacuum): from 77 s (36 k-points, 6 steps) to 2.2 min (54 k-points, 5 steps) on 16 vCPUs (Intel Xeon), summing to 6.3 min.", "r²SCAN single point, 7 runs: from 51 s (9 atoms, 1,344 k-points) to 2.2 min (27 atoms, 126 k-points, cell with vacuum) on 16 vCPUs (Intel Xeon), summing to 8.6 min.", "Together these used 5.4 vCPU-hours.", "These runs were for 4 cuts of its faces together."]}}